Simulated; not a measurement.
{"formula": "Tl2CaHgF6", "space_group": "P-1", "property": "relaxed structure and formation energy", "method": {"name": "r²SCAN", "program": "our DFT code", "known_error": "On oxides and halides in our tests, it missed measured formation enthalpies by 0.07 eV per atom and volumes by 1% on average. Its competing phases and elements may have used any of our builds. Put on one zero, their energies agreed within 0.13 meV per atom in nine of ten, but about one magnetic run in fifty ended in another state."}, "notes": ["A learned potential took the relaxation's first steps, and DFT finished it. No distortion of lower symmetry was looked for, except any that an order of spins or orbitals brings, so the crystal may be unstable against one.", "The values with spin–orbit coupling rest on a further run, with no atom moved. All the others leave it out. In our tests on six compounds, our DFT code and VASP differed by 0.01 eV per atom on average in the coupling's effect on the formation energy.", "The hull is built from a list of measured and predicted phases of these elements, in the same method. Most of those were relaxed by a learned potential and then loosely by DFT, which in a few left the potential's cell as it was.", "Without spin–orbit coupling, which lowers free atoms of Tl, Pb, Bi and Po, the cohesive energy is too high.", "A label such as F1 counts that element's sites, in the structure's order.", "The formation energy is relative to hcp Tl, fcc Ca, solid Hg and F₂ molecules.", "Our list of phases has no other structure of this formula, so none was compared.", "Without spin–orbit coupling, the gap in r²SCAN of a halide of Tl or Pb is typically about 10% too narrow."], "structure": {"cell": {"a": 6.255, "b": 6.262, "c": 6.28, "alpha": 89.27, "beta": 60.55, "gamma": 60.12}, "sites": [["Tl", "2i", 0.4908, 0.2635, 0.7645], ["Ca", "1a", 0, 0, 0], ["Hg", "1g", 0, 0.5, 0.5], ["F", "2i", 0.0092, 0.2934, 0.1893], ["F", "2i", 0.0581, 0.1736, 0.6784], ["F", "2i", 0.4911, 0.7104, 0.8035]], "relaxed_in": "r²SCAN", "before_relaxation": {"source": "a calculated one from the Alexandria database", "space_group": "P1", "cell": {"a": 6.335, "b": 6.385, "c": 6.4, "alpha": 60.15, "beta": 61.08, "gamma": 60.86}, "sites": [["Tl", "1a", 0, 0, 0], ["Tl", "1a", 0.4987, 0.4824, 0.5257], ["Ca", "1a", 0.7531, 0.7441, 0.7648], ["Hg", "1a", 0.2529, 0.2444, 0.2644], ["F", "1a", 0.0073, 0.4473, 0.5719], ["F", "1a", 0.0673, 0.9227, 0.5618], ["F", "1a", 0.4377, 0.5688, 0.9729], ["F", "1a", 0.514, 0.0415, 0.9588], ["F", "1a", 0.5794, 0.0225, 0.4473], ["F", "1a", 0.925, 0.4754, 0.0854]]}}, "values": {"formation_energy_eV_per_atom": -2.493, "energy_above_hull_meV_per_atom": 43, "cohesive_energy_eV_per_atom": 3.69, "band_gap_eV": 3.53, "gap_is_direct": true, "least_direct_gap_eV": 3.53, "density_g_per_cm3": 7.17, "volume_Å3_per_atom": 17.68, "magnetic_order": "none", "formation_energy_with_spin_orbit_eV_per_atom": -2.447, "band_gap_with_spin_orbit_eV": 3.45, "least_direct_gap_with_spin_orbit_eV": 3.45, "dimensions_of_bonding": 3, "is_polar": false, "nearest_neighbours_Å": {"Ca–F": 2.24, "Hg–F": 2.27, "Tl–F": 2.78}, "neighbours": {"Tl": "7 F at 2.78 to 3.30 Å [4 more F at 3.47 to 3.56 Å]", "Ca": "6 F at 2.24 Å [CaF₆ octahedron, angles 87 to 93°]", "Hg": "6 F (2 at 2.27, 2 at 2.32 and 2 at 2.33 Å) [HgF₆ octahedron, angles 85 to 95°]", "F1": "1 Ca at 2.24 Å, 1 Hg at 2.32 Å and 2 Tl at 2.79 and 2.84 Å", "F2": "1 Ca at 2.24 Å, 1 Hg at 2.27 Å and 3 Tl (1 at 2.82, 1 at 3.05 and 1 at 3.30 Å)", "F3": "1 Ca at 2.24 Å, 1 Hg at 2.33 Å and 2 Tl at 2.78 and 2.81 Å"}, "shortest_distances_of_other_pairs_Å": {"Tl–Ca": 3.79, "Tl–Hg": 3.81}, "lowest_mixture_of_other_formulas": [{"formula": "Tl3F5", "space_group": "Pnma", "share_of_atoms": 0.4, "formation_energy_eV_per_atom": -2.007, "structure_is_from": "Alexandria"}, {"formula": "CaF2", "space_group": "Fm-3m", "share_of_atoms": 0.3, "formation_energy_eV_per_atom": -4.245, "structure_is_from": "the Materials Project"}, {"formula": "HgF", "space_group": "I4/mmm", "share_of_atoms": 0.2, "formation_energy_eV_per_atom": -1.358, "structure_is_from": "the Materials Project"}, {"formula": "TlF", "space_group": "Pbcm", "share_of_atoms": 0.1, "formation_energy_eV_per_atom": -1.882, "structure_is_from": "the Materials Project"}], "energy_above_that_mixture_meV_per_atom": 43}, "notes_on_the_results": {"notes": ["The crystal's relaxation began in space group P1 with 10 atoms in the primitive cell, and ended within 0.03 Å of the higher symmetry of space group P-1.", "Through its 7 F, Tl shares edges with 4 Tl, 3 Ca and 3 Hg, and corners with 2 Tl, 1 Ca and 1 Hg. Through its 6 F, Ca shares edges with 6 Tl, and corners with 2 Tl and 6 Hg. Through its 6 F, Hg shares edges with 6 Tl, and corners with 2 Tl and 6 Ca.", "No moments survive from a start with parallel spins.", "The band gap is direct, at the zone-boundary point k = (0, 0.5, −0.5). Here k is in the reciprocal axes of the conventional cell."]}, "run_times": {"relaxation_and_ground_state": ["The learned potential PET-MAD, first guess at the structure, which DFT may not use (10 atoms): 11 s on 4 vCPUs (Intel Xeon).", "Our DFT code, r²SCAN single point, 2 runs (10 atoms, 48 k-points): 7 s and 44 s (spin-polarised) on 4 vCPUs.", "Our DFT code, r²SCAN relaxation, 2 runs (10 atoms): 14 s (6×6×6 k-mesh, 2 steps) and 22 s (48 k-points, 9 steps) on 16 vCPUs (Intel Xeon).", "Our DFT code, r²SCAN single point with band energies (10 atoms, 48 k-points, bands at 228 k-points): 22 s on 16 vCPUs (Intel Xeon).", "Our DFT code, r²SCAN single point with band energies, 2 runs (10 atoms, 48 k-points): 8 s (bands at 15 k-points) and 18 s (bands at 38 k-points) on 4 vCPUs.", "Our DFT code, r²SCAN+SOC single point with band energies (10 atoms, 48 k-points, bands at 11 k-points): 15 s on 16 vCPUs (Intel Xeon).", "Together these used 25 vCPU-minutes."]}}